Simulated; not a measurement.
{"series": "Fluorite oxides, in a cell of 32 formula units, as a (111) film at -2% strain", "what_changes": "the host", "about": "These values are gathered from the members' own records, and the series may have further members that aren't given here. A pair of members is compared in the methods that have both. The methods disagree on it if two put it in opposite orders, each by more than any stated margin, and it's otherwise too close to tell if one is within that margin. Signs are counted likewise. A percentage is null where the mean size is within the margin. Agreement between methods doesn't show that they're right.", "quantities": [{"quantity": "the monoclinic (P2₁/c) phase's energy over that of the polar phase in the film's named orientation, in meV per formula unit", "methods_and_checks": ["DFT, from structures that the learned potential PET-MAD proposed. Each semilocal functional has its own relaxations, and any other method is a single point on those of r²SCAN+rVV10. A film is a bulk cell, strained from its own composition's stress-free polar phase. This phase takes its lowest orientation on that plane in r²SCAN+rVV10, while the polar one that it's set against isn't turned. The other methods mostly keep that orientation, which needn't be their lowest. The nearest checks against measurements follow, for r²SCAN+rVV10. The tetragonal phase's energy over the monoclinic's at 0 K, against the heats of that change in hot HfO2 and ZrO2: 28% too high on 2 values (mark 30%); the change is 98% off. This missed our marks. Whether the dopants with which one lab found a high remanent polarisation (Y, La, Sr, Ba, Nd, Sm and Er) favour polar over monoclinic HfO2, at 6.25%, more than those with a low one (Al, Ga, In, Mg, Co and Ni): 42 of 42 pairs go the right way. This met our marks. The order within either group wasn't tested. Which way HfO2's phases move with more Y, Sr, Ba, Mg or Ce, against experiment: 5 of 6 go the right way. This met our marks. The wrong one is Mg's."], "members": [{"member": "Hf0.5Zr0.5O2", "note": "Its own record lists a doubt. The cell that is listed as the monoclinic phase is strongly distorted, and lies 39% of the way to the tetragonal phase.", "r²SCAN": -7.4, "PBEsol": 0.9, "LDA": 18.6, "HSE06": -21.0}, {"member": "HfO2", "note": "Its own record lists a doubt. The cell that is listed as the monoclinic phase is strongly distorted, and lies 33% of the way to the tetragonal phase.", "r²SCAN": -7.0, "PBEsol": 2.1, "LDA": 20.7, "HSE06": -23.6}, {"member": "ZrO2", "note": "No value, as the monoclinic phase distorted past our own limits for counting it as that phase."}]}, {"quantity": "the tetragonal (P4₂/nmc) phase's energy over that of the polar phase in the film's named orientation, in meV per formula unit", "methods_and_checks": ["DFT, from structures that the learned potential PET-MAD proposed. Each semilocal functional has its own relaxations, and any other method is a single point on those of r²SCAN+rVV10. A film is a bulk cell, strained from its own composition's stress-free polar phase. This phase takes its lowest orientation on that plane in r²SCAN+rVV10, while the polar one that it's set against isn't turned. The other methods mostly keep that orientation, which needn't be their lowest. The nearest checks against measurements follow, for r²SCAN+rVV10. The tetragonal phase's energy over the monoclinic's at 0 K, against the heats of that change in hot HfO2 and ZrO2: 28% too high on 2 values (mark 30%); the change is 98% off. This missed our marks. Whether the dopants with which one lab found a high remanent polarisation (Y, La, Sr, Ba, Nd, Sm and Er) favour polar over monoclinic HfO2, at 6.25%, more than those with a low one (Al, Ga, In, Mg, Co and Ni): 42 of 42 pairs go the right way. This met our marks. The order within either group wasn't tested. Which way HfO2's phases move with more Y, Sr, Ba, Mg or Ce, against experiment: 5 of 6 go the right way. This met our marks. The wrong one is Mg's."], "members": [{"member": "Hf0.5Zr0.5O2", "note": "Its own record lists a doubt. The cell that is listed as tetragonal is so only on average. It has distorted with the cell's own period, and only 0% of the Hf and Zr that could have eight bonds keep them. An undistorted tetragonal phase would lie higher.", "r²SCAN+rVV10": 23.4, "r²SCAN": 16.7, "PBEsol": 14.8, "LDA": 20.4, "HSE06": 7.1}, {"member": "HfO2", "note": "No value, as the tetragonal phase relaxed to a structure nearer to the monoclinic phase."}, {"member": "ZrO2", "r²SCAN+rVV10": 8.3, "r²SCAN": 10.9, "PBEsol": 7.7, "LDA": -9.1, "HSE06": 11.9}], "agreement": {"margin": 2.0, "all methods": {"on_each_member's_sign": {"agree": 1, "disagree": 1}, "on_each_pair's_order": {"agree": 0, "disagree": 1}}, "r²SCAN against r²SCAN+rVV10": {"on_each_member's_sign": {"agree": 2, "disagree": 0}, "on_each_pair's_order": {"agree": 1, "disagree": 0}, "mean_difference": -2.05, "mean_absolute_difference_as_percent_of_the_mean_size": 29.3, "mean_absolute_difference_in_changes_between_members_as_percent_of_their_mean_size": 61.6}, "PBEsol against r²SCAN+rVV10": {"on_each_member's_sign": {"agree": 2, "disagree": 0}, "on_each_pair's_order": {"agree": 1, "disagree": 0}, "mean_difference": -4.6, "mean_absolute_difference_as_percent_of_the_mean_size": 29.0, "mean_absolute_difference_in_changes_between_members_as_percent_of_their_mean_size": 53.0}, "LDA against r²SCAN+rVV10": {"on_each_member's_sign": {"agree": 1, "disagree": 1}, "on_each_pair's_order": {"agree": 1, "disagree": 0}, "mean_difference": -10.2, "mean_absolute_difference_as_percent_of_the_mean_size": 64.4, "mean_absolute_difference_in_changes_between_members_as_percent_of_their_mean_size": 95.4}, "HSE06 against r²SCAN+rVV10": {"on_each_member's_sign": {"agree": 2, "disagree": 0}, "on_each_pair's_order": {"agree": 0, "disagree": 1}, "mean_difference": -6.35, "mean_absolute_difference_as_percent_of_the_mean_size": 62.8, "mean_absolute_difference_in_changes_between_members_as_percent_of_their_mean_size": 131.8}}}, {"quantity": "the best-oriented polar phase's energy over that of the polar phase in the film's named orientation, in meV per formula unit", "methods_and_checks": ["DFT, from structures that the learned potential PET-MAD proposed. Each semilocal functional has its own relaxations, and any other method is a single point on those of r²SCAN+rVV10. A film is a bulk cell, strained from its own composition's stress-free polar phase. This phase takes its lowest orientation on that plane in r²SCAN+rVV10, while the polar one that it's set against isn't turned. The other methods mostly keep that orientation, which needn't be their lowest. The nearest checks against measurements follow, for r²SCAN+rVV10. The tetragonal phase's energy over the monoclinic's at 0 K, against the heats of that change in hot HfO2 and ZrO2: 28% too high on 2 values (mark 30%); the change is 98% off. This missed our marks. Whether the dopants with which one lab found a high remanent polarisation (Y, La, Sr, Ba, Nd, Sm and Er) favour polar over monoclinic HfO2, at 6.25%, more than those with a low one (Al, Ga, In, Mg, Co and Ni): 42 of 42 pairs go the right way. This met our marks. The order within either group wasn't tested. Which way HfO2's phases move with more Y, Sr, Ba, Mg or Ce, against experiment: 5 of 6 go the right way. This met our marks. The wrong one is Mg's."], "members": [{"member": "Hf0.5Zr0.5O2", "r²SCAN+rVV10": -0.3, "r²SCAN": -0.4, "PBEsol": -0.4, "LDA": -0.3, "HSE06": -0.4}, {"member": "HfO2", "r²SCAN+rVV10": 0.0, "r²SCAN": 0.0, "PBEsol": 0.0, "LDA": 0.0, "HSE06": 0.0}, {"member": "ZrO2", "r²SCAN+rVV10": -0.4, "r²SCAN": -0.4, "PBEsol": -0.4, "LDA": -0.3, "HSE06": -0.4}], "agreement": {"margin": 2.0, "all methods": {"on_each_member's_sign": {"agree": 0, "disagree": 0, "too_close_to_tell": 3}, "on_each_pair's_order": {"agree": 0, "disagree": 0, "too_close_to_tell": 3}}, "r²SCAN against r²SCAN+rVV10": {"on_each_member's_sign": {"agree": 0, "disagree": 0, "too_close_to_tell": 3}, "on_each_pair's_order": {"agree": 0, "disagree": 0, "too_close_to_tell": 3}, "mean_difference": -0.0333, "mean_absolute_difference_as_percent_of_the_mean_size": null, "mean_absolute_difference_in_changes_between_members_as_percent_of_their_mean_size": null}, "PBEsol against r²SCAN+rVV10": {"on_each_member's_sign": {"agree": 0, "disagree": 0, "too_close_to_tell": 3}, "on_each_pair's_order": {"agree": 0, "disagree": 0, "too_close_to_tell": 3}, "mean_difference": -0.0333, "mean_absolute_difference_as_percent_of_the_mean_size": null, "mean_absolute_difference_in_changes_between_members_as_percent_of_their_mean_size": null}, "LDA against r²SCAN+rVV10": {"on_each_member's_sign": {"agree": 0, "disagree": 0, "too_close_to_tell": 3}, "on_each_pair's_order": {"agree": 0, "disagree": 0, "too_close_to_tell": 3}, "mean_difference": 0.0333, "mean_absolute_difference_as_percent_of_the_mean_size": null, "mean_absolute_difference_in_changes_between_members_as_percent_of_their_mean_size": null}, "HSE06 against r²SCAN+rVV10": {"on_each_member's_sign": {"agree": 0, "disagree": 0, "too_close_to_tell": 3}, "on_each_pair's_order": {"agree": 0, "disagree": 0, "too_close_to_tell": 3}, "mean_difference": -0.0333, "mean_absolute_difference_as_percent_of_the_mean_size": null, "mean_absolute_difference_in_changes_between_members_as_percent_of_their_mean_size": null}}}, {"quantity": "the polar phase's gap, in eV", "methods_and_checks": ["DFT, from structures that the learned potential PET-MAD proposed. Each semilocal functional has its own relaxations, and any other method is a single point on those of r²SCAN+rVV10. A film is a bulk cell, strained from its own composition's stress-free polar phase. The gap counts a defect's level. The nearest checks against measurements follow. The HSE06 gap, against a film of Hf0.5Zr0.5O2: 6% too high on 1 value (mark 10%). This met our marks."], "members": [{"member": "Hf0.5Zr0.5O2", "r²SCAN+rVV10": 4.6, "r²SCAN": 4.58, "PBEsol": 4.03, "LDA": 4.06, "HSE06": 5.73}, {"member": "HfO2", "r²SCAN+rVV10": 4.98, "r²SCAN": 4.98, "PBEsol": 4.38, "LDA": 4.36, "HSE06": 6.15}, {"member": "ZrO2", "r²SCAN+rVV10": 4.45, "r²SCAN": 4.44, "PBEsol": 3.9, "LDA": 3.94, "HSE06": 5.57}], "agreement": {"margin": 0.03, "all methods": {"on_each_member's_sign": {"agree": 3, "disagree": 0}, "on_each_pair's_order": {"agree": 3, "disagree": 0}}, "r²SCAN against r²SCAN+rVV10": {"on_each_member's_sign": {"agree": 3, "disagree": 0}, "on_each_pair's_order": {"agree": 3, "disagree": 0}, "mean_difference": -0.01, "mean_absolute_difference_as_percent_of_the_mean_size": 0.2, "mean_absolute_difference_in_changes_between_members_as_percent_of_their_mean_size": 3.8}, "PBEsol against r²SCAN+rVV10": {"on_each_member's_sign": {"agree": 3, "disagree": 0}, "on_each_pair's_order": {"agree": 3, "disagree": 0}, "mean_difference": -0.573, "mean_absolute_difference_as_percent_of_the_mean_size": 12.3, "mean_absolute_difference_in_changes_between_members_as_percent_of_their_mean_size": 9.4}, "LDA against r²SCAN+rVV10": {"on_each_member's_sign": {"agree": 3, "disagree": 0}, "on_each_pair's_order": {"agree": 3, "disagree": 0}, "mean_difference": -0.557, "mean_absolute_difference_as_percent_of_the_mean_size": 11.9, "mean_absolute_difference_in_changes_between_members_as_percent_of_their_mean_size": 20.8}, "HSE06 against r²SCAN+rVV10": {"on_each_member's_sign": {"agree": 3, "disagree": 0}, "on_each_pair's_order": {"agree": 3, "disagree": 0}, "mean_difference": 1.14, "mean_absolute_difference_as_percent_of_the_mean_size": 24.4, "mean_absolute_difference_in_changes_between_members_as_percent_of_their_mean_size": 9.4}}}, {"quantity": "the barrier to uniform reversal by the tetragonal structure, in meV per formula unit", "methods_and_checks": ["DFT, from structures that the learned potential PET-MAD proposed. Each semilocal functional has its own relaxations, and any other method is a single point on those of r²SCAN+rVV10. A film is a bulk cell, strained from its own composition's stress-free polar phase. A barrier is its top over the starting state, so it leaves out the larger climb from any lower structure on the way. Barriers have no measured values. The nearest checks against measurements follow, for r²SCAN+rVV10. The steepest slope of a uniform reversal's energy against its polarisation, on the route where it's least, against the coercive fields along c of (111) HfO2 films with Ce, Y or Zr: 7.7 times as large on 5 values (mark 50%). This missed our marks. Films switch by nuclei and moving walls."], "members": [{"member": "Hf0.5Zr0.5O2", "r²SCAN+rVV10": 54.4, "r²SCAN": 50.6, "PBEsol": 50.7, "LDA": 51.3, "HSE06": 45.2}, {"member": "HfO2", "r²SCAN+rVV10": 70.5, "r²SCAN": 64.4, "PBEsol": 64.6, "LDA": 67.0, "HSE06": 55.2}, {"member": "ZrO2", "r²SCAN+rVV10": 34.4, "r²SCAN": 31.0, "PBEsol": 33.0, "LDA": 32.2, "HSE06": 29.2}], "agreement": {"margin": 2.0, "all methods": {"on_each_member's_sign": {"agree": 3, "disagree": 0}, "on_each_pair's_order": {"agree": 3, "disagree": 0}}, "r²SCAN against r²SCAN+rVV10": {"on_each_member's_sign": {"agree": 3, "disagree": 0}, "on_each_pair's_order": {"agree": 3, "disagree": 0}, "mean_difference": -4.43, "mean_absolute_difference_as_percent_of_the_mean_size": 8.3, "mean_absolute_difference_in_changes_between_members_as_percent_of_their_mean_size": 7.5}, "PBEsol against r²SCAN+rVV10": {"on_each_member's_sign": {"agree": 3, "disagree": 0}, "on_each_pair's_order": {"agree": 3, "disagree": 0}, "mean_difference": -3.67, "mean_absolute_difference_as_percent_of_the_mean_size": 6.9, "mean_absolute_difference_in_changes_between_members_as_percent_of_their_mean_size": 12.5}, "LDA against r²SCAN+rVV10": {"on_each_member's_sign": {"agree": 3, "disagree": 0}, "on_each_pair's_order": {"agree": 3, "disagree": 0}, "mean_difference": -2.93, "mean_absolute_difference_as_percent_of_the_mean_size": 5.5, "mean_absolute_difference_in_changes_between_members_as_percent_of_their_mean_size": 3.6}, "HSE06 against r²SCAN+rVV10": {"on_each_member's_sign": {"agree": 3, "disagree": 0}, "on_each_pair's_order": {"agree": 3, "disagree": 0}, "mean_difference": -9.9, "mean_absolute_difference_as_percent_of_the_mean_size": 18.6, "mean_absolute_difference_in_changes_between_members_as_percent_of_their_mean_size": 28.0}}}, {"quantity": "the barrier to uniform reversal across the cation planes, in meV per formula unit", "methods_and_checks": ["DFT, from structures that the learned potential PET-MAD proposed. Each semilocal functional has its own relaxations, and any other method is a single point on those of r²SCAN+rVV10. A film is a bulk cell, strained from its own composition's stress-free polar phase. A barrier is its top over the starting state, so it leaves out the larger climb from any lower structure on the way. Barriers have no measured values. The nearest checks against measurements follow, for r²SCAN+rVV10. The steepest slope of a uniform reversal's energy against its polarisation, on the route where it's least, against the coercive fields along c of (111) HfO2 films with Ce, Y or Zr: 7.7 times as large on 5 values (mark 50%). This missed our marks. Films switch by nuclei and moving walls."], "members": [{"member": "Hf0.5Zr0.5O2", "note": "Its own record lists a doubt. In LDA the band across the cation planes turns sharply at its highest image, which thus wasn't climbing when the band ended. So that barrier is only that image's height, and may be no saddle's.", "r²SCAN+rVV10": 132.1, "r²SCAN": 146.0, "PBEsol": 131.6, "LDA": 126.3, "HSE06": 163.3}, {"member": "HfO2", "r²SCAN+rVV10": 151.6, "r²SCAN": 165.8, "PBEsol": 155.3, "LDA": 151.5, "HSE06": 179.3}, {"member": "ZrO2", "r²SCAN+rVV10": 112.6, "r²SCAN": 126.2, "PBEsol": 119.5, "LDA": 115.5, "HSE06": 147.1}], "agreement": {"margin": 2.0, "all methods": {"on_each_member's_sign": {"agree": 3, "disagree": 0}, "on_each_pair's_order": {"agree": 3, "disagree": 0}}, "r²SCAN against r²SCAN+rVV10": {"on_each_member's_sign": {"agree": 3, "disagree": 0}, "on_each_pair's_order": {"agree": 3, "disagree": 0}, "mean_absolute_difference_as_percent_of_the_mean_size": 10.5, "mean_absolute_difference_in_changes_between_members_as_percent_of_their_mean_size": 1.5}, "PBEsol against r²SCAN+rVV10": {"on_each_member's_sign": {"agree": 3, "disagree": 0}, "on_each_pair's_order": {"agree": 3, "disagree": 0}, "mean_difference": 3.37, "mean_absolute_difference_as_percent_of_the_mean_size": 2.8, "mean_absolute_difference_in_changes_between_members_as_percent_of_their_mean_size": 19.0}, "LDA against r²SCAN+rVV10": {"on_each_member's_sign": {"agree": 3, "disagree": 0}, "on_each_pair's_order": {"agree": 3, "disagree": 0}, "mean_difference": -1.0, "mean_absolute_difference_as_percent_of_the_mean_size": 2.2, "mean_absolute_difference_in_changes_between_members_as_percent_of_their_mean_size": 22.3}, "HSE06 against r²SCAN+rVV10": {"on_each_member's_sign": {"agree": 3, "disagree": 0}, "on_each_pair's_order": {"agree": 3, "disagree": 0}, "mean_difference": 31.1, "mean_absolute_difference_as_percent_of_the_mean_size": 23.6, "mean_absolute_difference_in_changes_between_members_as_percent_of_their_mean_size": 17.4}}}, {"quantity": "the barrier on the lowest free path found, in meV per formula unit", "methods_and_checks": ["DFT, from structures that the learned potential PET-MAD proposed. Each semilocal functional has its own relaxations, and any other method is a single point on those of r²SCAN+rVV10. A film is a bulk cell, strained from its own composition's stress-free polar phase. A barrier is its top over the starting state, so it leaves out the larger climb from any lower structure on the way. On a free path the rows of atoms needn't reverse in step, so its barrier depends on the cell's size. The main method is r²SCAN+rVV10. The other methods have only the saddle that is highest in the main one. Barriers have no measured values. The nearest checks against measurements follow, for r²SCAN+rVV10. The steepest slope of a uniform reversal's energy against its polarisation, on the route where it's least, against the coercive fields along c of (111) HfO2 films with Ce, Y or Zr: 7.7 times as large on 5 values (mark 50%). This missed our marks. Films switch by nuclei and moving walls."], "members": [{"member": "Hf0.5Zr0.5O2", "r²SCAN+rVV10": 26.8, "r²SCAN": 27.7, "PBEsol": 25.0, "LDA": 27.0, "HSE06": 29.2}, {"member": "HfO2", "r²SCAN+rVV10": 29.3, "r²SCAN": 29.5, "PBEsol": 27.0, "LDA": 29.1, "HSE06": 28.5}, {"member": "ZrO2", "r²SCAN+rVV10": 24.1, "r²SCAN": 25.2, "PBEsol": 22.7, "LDA": 24.8, "HSE06": 28.8}], "agreement": {"margin": 2.0, "all methods": {"on_each_member's_sign": {"agree": 3, "disagree": 0}, "on_each_pair's_order": {"agree": 0, "disagree": 0, "too_close_to_tell": 3}}, "r²SCAN against r²SCAN+rVV10": {"on_each_member's_sign": {"agree": 3, "disagree": 0}, "on_each_pair's_order": {"agree": 2, "disagree": 0, "too_close_to_tell": 1}, "mean_difference": 0.733, "mean_absolute_difference_as_percent_of_the_mean_size": 2.7, "mean_absolute_difference_in_changes_between_members_as_percent_of_their_mean_size": 17.3}, "PBEsol against r²SCAN+rVV10": {"on_each_member's_sign": {"agree": 3, "disagree": 0}, "on_each_pair's_order": {"agree": 2, "disagree": 0, "too_close_to_tell": 1}, "mean_difference": -1.83, "mean_absolute_difference_as_percent_of_the_mean_size": 6.9, "mean_absolute_difference_in_changes_between_members_as_percent_of_their_mean_size": 17.3}, "LDA against r²SCAN+rVV10": {"on_each_member's_sign": {"agree": 3, "disagree": 0}, "on_each_pair's_order": {"agree": 3, "disagree": 0}, "mean_difference": 0.233, "mean_absolute_difference_as_percent_of_the_mean_size": 1.4, "mean_absolute_difference_in_changes_between_members_as_percent_of_their_mean_size": 17.3}, "HSE06 against r²SCAN+rVV10": {"on_each_member's_sign": {"agree": 3, "disagree": 0}, "on_each_pair's_order": {"agree": 0, "disagree": 0, "too_close_to_tell": 3}, "mean_difference": 2.1, "mean_absolute_difference_as_percent_of_the_mean_size": 9.9, "mean_absolute_difference_in_changes_between_members_as_percent_of_their_mean_size": 105.8}}}, {"quantity": "the polarisation that reverses by the tetragonal structure, in μC/cm²", "methods_and_checks": ["DFT, from structures that the learned potential PET-MAD proposed. Each semilocal functional has its own relaxations, and any other method is a single point on those of r²SCAN+rVV10. A film is a bulk cell, strained from its own composition's stress-free polar phase. The nearest checks against measurements follow, for r²SCAN+rVV10. The polarisation by the tetragonal route, against spontaneous ones inferred from Y-doped HfO2 films: 12% off on 3 values (mark 20%). This met our marks. That polarisation, against √3 times the remanent one of (111) HfO2 films with Ce, Y or Zr: 2.1 times as large on 5 values (mark 20%); the changes are 46% off; 2 of 2 go the right way. This missed our marks. A remanent value counts only the part of a film that is polar and switches."], "members": [{"member": "Hf0.5Zr0.5O2", "r²SCAN+rVV10": 58.0, "r²SCAN": 56.2, "PBEsol": 58.5, "LDA": 60.6}, {"member": "HfO2", "r²SCAN+rVV10": 57.9, "r²SCAN": 56.1, "PBEsol": 58.3, "LDA": 60.7}, {"member": "ZrO2", "r²SCAN+rVV10": 58.1, "r²SCAN": 56.1, "PBEsol": 58.6, "LDA": 60.5}], "agreement": {"margin": 0.3, "all methods": {"on_each_member's_sign": {"agree": 3, "disagree": 0}, "on_each_pair's_order": {"agree": 0, "disagree": 0, "too_close_to_tell": 3}}, "r²SCAN against r²SCAN+rVV10": {"on_each_member's_sign": {"agree": 3, "disagree": 0}, "on_each_pair's_order": {"agree": 0, "disagree": 0, "too_close_to_tell": 3}, "mean_difference": -1.87, "mean_absolute_difference_as_percent_of_the_mean_size": 3.2, "mean_absolute_difference_in_changes_between_members_as_percent_of_their_mean_size": null}, "PBEsol against r²SCAN+rVV10": {"on_each_member's_sign": {"agree": 3, "disagree": 0}, "on_each_pair's_order": {"agree": 0, "disagree": 0, "too_close_to_tell": 3}, "mean_difference": 0.467, "mean_absolute_difference_as_percent_of_the_mean_size": 0.8, "mean_absolute_difference_in_changes_between_members_as_percent_of_their_mean_size": null}, "LDA against r²SCAN+rVV10": {"on_each_member's_sign": {"agree": 3, "disagree": 0}, "on_each_pair's_order": {"agree": 0, "disagree": 0, "too_close_to_tell": 3}, "mean_difference": 2.6, "mean_absolute_difference_as_percent_of_the_mean_size": 4.5, "mean_absolute_difference_in_changes_between_members_as_percent_of_their_mean_size": null}}}, {"quantity": "the polarisation that reverses across the cation planes, in μC/cm²", "methods_and_checks": ["DFT, from structures that the learned potential PET-MAD proposed. Each semilocal functional has its own relaxations, and any other method is a single point on those of r²SCAN+rVV10. A film is a bulk cell, strained from its own composition's stress-free polar phase. The nearest checks against measurements follow, for r²SCAN+rVV10. The polarisation by the tetragonal route, against spontaneous ones inferred from Y-doped HfO2 films: 12% off on 3 values (mark 20%). This met our marks. That polarisation, against √3 times the remanent one of (111) HfO2 films with Ce, Y or Zr: 2.1 times as large on 5 values (mark 20%); the changes are 46% off; 2 of 2 go the right way. This missed our marks. A remanent value counts only the part of a film that is polar and switches."], "members": [{"member": "Hf0.5Zr0.5O2", "r²SCAN+rVV10": 65.3, "r²SCAN": 66.5, "PBEsol": 65.1, "LDA": 64.9}, {"member": "HfO2", "r²SCAN+rVV10": 66.3, "r²SCAN": 67.5, "PBEsol": 66.0, "LDA": 65.7}, {"member": "ZrO2", "r²SCAN+rVV10": 64.1, "r²SCAN": 65.4, "PBEsol": 64.1, "LDA": 64.1}], "agreement": {"margin": 0.3, "all methods": {"on_each_member's_sign": {"agree": 3, "disagree": 0}, "on_each_pair's_order": {"agree": 3, "disagree": 0}}, "r²SCAN against r²SCAN+rVV10": {"on_each_member's_sign": {"agree": 3, "disagree": 0}, "on_each_pair's_order": {"agree": 3, "disagree": 0}, "mean_difference": 1.23, "mean_absolute_difference_as_percent_of_the_mean_size": 1.9, "mean_absolute_difference_in_changes_between_members_as_percent_of_their_mean_size": 4.5}, "PBEsol against r²SCAN+rVV10": {"on_each_member's_sign": {"agree": 3, "disagree": 0}, "on_each_pair's_order": {"agree": 3, "disagree": 0}, "mean_difference": -0.167, "mean_absolute_difference_as_percent_of_the_mean_size": 0.3, "mean_absolute_difference_in_changes_between_members_as_percent_of_their_mean_size": 13.6}, "LDA against r²SCAN+rVV10": {"on_each_member's_sign": {"agree": 3, "disagree": 0}, "on_each_pair's_order": {"agree": 3, "disagree": 0}, "mean_difference": -0.333, "mean_absolute_difference_as_percent_of_the_mean_size": 0.5, "mean_absolute_difference_in_changes_between_members_as_percent_of_their_mean_size": 27.3}}}]}